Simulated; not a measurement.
{"formula": "Y3NiIr", "space_group": "C2/m", "property": "orbital make-up of the electronic states", "method": {"name": "r²SCAN, with Löwdin's projections of the states", "program": "our DFT code", "known_error": "In our tests on 61 crystals, our DFT code and VASP agreed within 0.05 eV on a centre and 1 point on a share nine times in ten, but another choice of orbitals often changes a share by 10 to 60% of itself, and typically moves a centre by 0.1 eV, or by 0.3 for an early metal's d and 0.7 for a metal's p."}, "notes": ["Our DFT code projects the states on free atoms' orbitals, made orthogonal by Löwdin's method, and our own script averages over energy, so counts and shares are approximate.", "A shell's centre is the mean energy of the middle 80% of its filled states, over all its element's atoms, and its marks are the means around their 10% and 90% points. Its count includes its share of the bonds, so a formally empty shell has one too.", "Energies are from the Fermi level, and states are counted down to −12 eV, or −17 for Y 4d. A shell may have gaps between its marks, so its centre is a mean and needn't be a level. Weight in a distant band can pull a mark far out, and the centre too.", "Densities of states are of both spins, and are converged to about 5%, except beside narrow peaks and in dips. Those at the Fermi level are averaged over about 0.1 eV, so beside a steep edge they take in its tail.", "The rest of the states lies in shells that aren't named, such as most elements' outer s, or in no orbital, as between the atoms. Most metals' empty p shells aren't projected on, so their neighbours' counts and shares take in part of that weight.", "The d shell of Y is wide enough to take in part of the neighbours' states, so its weight in the filled states and at the Fermi level can be too high.", "These states are calculated without spin–orbit coupling, which would split Ir 5d."], "values": {"filled_shells": {"Y 4d": {"electrons_per_atom": 2.0, "centre_eV": -2.06, "lower_mark_eV": -3.8, "upper_mark_eV": -0.3}, "Ni 3d": {"electrons_per_atom": 8.9, "centre_eV": -1.83, "lower_mark_eV": -2.9, "upper_mark_eV": -1.1}, "Ir 5d": {"electrons_per_atom": 8.2, "centre_eV": -2.78, "lower_mark_eV": -3.5, "upper_mark_eV": -1.5}}, "states_at_the_fermi_level_per_eV_per_atom": 0.81, "mean_states_per_eV_per_atom_in_ranges_from_the_fermi_level": {"−1.5 to 0 eV": 0.91, "−0.3 to 0 eV": 0.72, "0 to 0.3 eV": 0.87, "0 to 1.5 eV": 0.99}, "shares_at_the_fermi_level_percent": {"Y 4d": 67, "Ni 3d": 9, "Ir 5d": 6, "the rest": 18}, "states_at_the_fermi_level_per_eV_per_atom_of_its_element": {"Y 4d": 0.9, "Ni 3d": 0.38, "Ir 5d": 0.24}}, "structure": {"cell": {"a": 13.368, "b": 3.94, "c": 9.239, "beta": 108.33}, "sites": [["Y", "4i", 0.1028, 0, 0.1827], ["Y", "4i", 0.3603, 0, 0.1235], ["Y", "4i", 0.3662, 0, 0.4983], ["Ni", "4i", 0.0328, 0, 0.6398], ["Ir", "4i", 0.2427, 0, 0.7445]], "relaxed_in": "r²SCAN", "starting_structure": "a calculated one, made by putting other elements into a structure from the Materials Project or the Crystallography Open Database and relaxing it with the learned potential PET-OMat"}, "ground_state": {"method": "r²SCAN", "program": "our DFT code", "energy_above_hull_meV_per_atom": 32, "magnetic_order": "none"}, "notes_on_the_results": {"notes": ["Within 1.5 eV of the Fermi level the density of states, per eV and atom and averaged over about 0.1 eV, is highest (2.14) at the lower end of that range. Within 1.5 eV of the Fermi level it is lowest (0.54) at −0.90 eV."]}, "run_times": {"this_property": ["Our DFT code, r²SCAN single point with density of states (10 atoms, 400 k-points, 2,592-point k-mesh for the density of states): 62 s on 16 vCPUs (AMD EPYC)."]}}